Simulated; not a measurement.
{"material": "amorphous AlBO₃ on GaN", "family": "amorphous insulators on GaN and silicon carbide", "design": {"channel": "GaN", "host": "Al", "guest": "B", "share": 0.5, "nitrogen": 0}, "what": "one cell of amorphous AlBO₃", "formula": "Al26B26O78", "method": "Quenched from the melt with the learned potential PET-MAD, which also gave the vibrations, and relaxed with its cell in r²SCAN (our DFT code). The gap with vibrations is from one snapshot, so its difference from the gap at rest is noisy. A gap is at Γ. It passes over one filled level for every 20 anions, and up to as many empty ones that are spread over fewer than ten atoms. The optical permittivity is from r²SCAN in VASP.", "check_against_measurements": {"summary": "Barriers for holes were compared with 18 photoemission values from three groups, mostly of simple oxides on GaN. A change of insulator within one group's values was 0.63 eV off, against 1.03 eV for predicting no change, but among the metal oxides alone it was hardly better than predicting no change. Barriers for electrons failed the same check (1.6 eV off, no better than no change), and oxynitrides, the interface's own dipole and the other properties are unchecked.", "properties": {"barrier for holes": {"bar": "missed, with an error in a change of 0.63 eV, where 0.5 was allowed and predicting no change gives 1.03", "least_change_taken_as_resolved": "0.65 eV"}}, "failed": {"barrier for electrons": "an error in a change of 1.63 eV, against a bar of 0.50 and 1.60 for predicting no change"}}, "known_limit": "Against 12 measured cases on GaN and SiC, ten of this method's conduction edges were within about 0.8 eV, as often high as low. MgO's was about 3 eV too low, and that of an oxide of Al and Ti 1.5 eV too high. So a change in the barrier for electrons between insulators was no better than predicting none.", "caveats": ["By our own rule, a cell is partly crystallised if its cations' strongest Bragg peak is over half a perfect crystal's. Glassy ones have 0.15 to 0.4 of it, and some lie between.", "The hybrid's gaps of these glasses can miss those of real films by about 2 eV either way. Silica's is 9.9 eV against a measured 8.9 (Afanas'ev and Stesmans, 2000), and MgO's barriers on GaN are 2.3 eV for holes and 0.1 for electrons, against a measured 1.2 and 2.8 (Supardan and colleagues, 2019)."], "quench_ps": 14.1, "partly_crystallised": false, "density_g_cm3": 2.282, "optical_permittivity_zz": 2.299, "gap_ev": {"r2scan": 5.107, "hse06": 6.227, "dielectric_dependent_pbe0": 8.835, "dielectric_dependent_pbe0_with_vibrations": 8.481}, "cations": {"Al": {"anions_around": 4.308, "median_bond_angstrom": 1.791}, "B": {"anions_around": 3.115, "median_bond_angstrom": 1.371}}, "largest_force_left_ev_angstrom": 0.02, "structure_from_learned_potential": {"lattice_angstrom": [[11.772, 0.0, 0.0], [0.0, 11.772, 0.0], [0.0, 0.0, 11.772]], "sites_fractional": [["O", 0.3949, 0.8107, 0.8047], ["Al", 0.6581, 0.7043, 0.9503], ["Al", 0.239, 0.2449, 0.613], ["O", 0.7223, 0.2941, 0.693], ["O", 0.7034, 0.8462, 0.6436], ["O", 0.7508, 0.9491, 0.4489], ["O", 0.8241, 0.3407, 0.4756], ["O", 0.2884, 0.7516, 0.3823], ["Al", 0.5829, 0.2801, 0.9953], ["O", 0.0002, 0.0278, 0.3475], ["Al", 0.9755, 0.7867, 0.6574], ["O", 0.7125, 0.3606, 0.0214], ["O", 0.8659, 0.696, 0.5925], ["B", 0.3093, 0.0393, 0.715], ["O", 0.5881, 0.9901, 0.5647], ["O", 0.0859, 0.3784, 0.4446], ["O", 0.2348, 0.1059, 0.3097], ["O", 0.4481, 0.4383, 0.2639], ["Al", 0.0558, 0.1523, 0.9906], ["O", 0.9553, 0.2384, 0.3043], ["O", 0.2281, 0.5966, 0.5424], ["O", 0.1454, 0.3556, 0.2495], ["B", 0.8312, 0.5856, 0.5925], ["O", 0.2312, 0.6318, 0.8187], ["O", 0.6809, 0.73, 0.4378], ["Al", 0.6844, 0.4451, 0.8968], ["O", 0.8971, 0.5637, 0.031], ["O", 0.8002, 0.1766, 0.942], ["Al", 0.4868, 0.6862, 0.1561], ["B", 0.7217, 0.001, 0.1305], ["Al", 0.9137, 0.1022, 0.2447], ["B", 0.9662, 0.4991, 0.0952], ["O", 0.6354, 0.5773, 0.8897], ["O", 0.4132, 0.9444, 0.0026], ["B", 0.4605, 0.448, 0.137], ["O", 0.0492, 0.5482, 0.1636], ["Al", 0.2194, 0.8027, 0.5137], ["B", 0.0519, 0.1591, 0.6233], ["O", 0.5479, 0.142, 0.9964], ["Al", 0.0426, 0.2804, 0.1746], ["O", 0.6274, 0.8263, 0.8605], ["O", 0.6116, 0.9736, 0.1545], ["B", 0.1572, 0.5512, 0.7884], ["Al", 0.7963, 0.2312, 0.5845], ["B", 0.7642, 0.4402, 0.4557], ["O", 0.3265, 0.1472, 0.6798], ["O", 0.9252, 0.8925, 0.5663], ["B", 0.6196, 0.267, 0.7428], ["O", 0.424, 0.5293, 0.4358], ["Al", 0.4763, 0.1039, 0.6052], ["O", 0.0004, 0.271, 0.914], ["O", 0.143, 0.1542, 0.525], ["O", 0.4044, 0.9776, 0.6855], ["B", 0.3654, 0.8285, 0.3191], ["O", 0.9433, 0.3838, 0.6988], ["Al", 0.8555, 0.3102, 0.971], ["B", 0.8701, 0.7492, 0.2745], ["Al", 0.3125, 0.4776, 0.5253], ["B", 0.8904, 0.677, 0.0003], ["B", 0.3548, 0.4894, 0.3299], ["O", 0.1297, 0.6954, 0.2791], ["B", 0.4021, 0.8478, 0.6858], ["O", 0.139, 0.9178, 0.4583], ["O", 0.0425, 0.0595, 0.6891], ["O", 0.5485, 0.1908, 0.6986], ["O", 0.7924, 0.7317, 0.9989], ["O", 0.8285, 0.4213, 0.8574], ["O", 0.0724, 0.047, 0.8912], ["O", 0.7692, 0.0199, 0.8202], ["Al", 0.7903, 0.815, 0.5088], ["B", 0.1066, 0.0367, 0.7838], ["O", 0.7131, 0.1381, 0.5106], ["O", 0.7606, 0.7218, 0.2497], ["O", 0.1117, 0.247, 0.6934], ["O", 0.3817, 0.927, 0.3706], ["Al", 0.3855, 0.0742, 0.3448], ["O", 0.6633, 0.4402, 0.4038], ["O", 0.2343, 0.9895, 0.0877], ["O", 0.5949, 0.3297, 0.8437], ["O", 0.4864, 0.3559, 0.0798], ["O", 0.5804, 0.6443, 0.281], ["O", 0.2445, 0.8343, 0.9594], ["O", 0.4514, 0.5551, 0.1021], ["O", 0.4236, 0.136, 0.4702], ["O", 0.4021, 0.7883, 0.2203], ["B", 0.5944, 0.8796, 0.6122], ["O", 0.9002, 0.7963, 0.3759], ["B", 0.6916, 0.0275, 0.5024], ["O", 0.9883, 0.7269, 0.9527], ["Al", 0.258, 0.1157, 0.158], ["Al", 0.7483, 0.8797, 0.7889], ["O", 0.7598, 0.9937, 0.0191], ["O", 0.1638, 0.2081, 0.0869], ["Al", 0.1374, 0.0606, 0.4082], ["O", 0.309, 0.3693, 0.6154], ["O", 0.8857, 0.8074, 0.791], ["O", 0.2954, 0.5774, 0.2731], ["O", 0.538, 0.7485, 0.032], ["O", 0.7928, 0.03, 0.2173], ["B", 0.0452, 0.653, 0.2101], ["Al", 0.5006, 0.0442, 0.0901], ["Al", 0.0512, 0.3423, 0.7927], ["O", 0.9521, 0.3825, 0.0954], ["B", 0.2373, 0.6676, 0.3087], ["O", 0.2187, 0.9934, 0.7673], ["Al", 0.9857, 0.9052, 0.4331], ["Al", 0.2392, 0.7796, 0.8197], ["Al", 0.4873, 0.8396, 0.92], ["O", 0.9697, 0.1518, 0.1146], ["O", 0.0914, 0.7314, 0.5649], ["O", 0.2933, 0.8112, 0.6406], ["B", 0.1345, 0.6266, 0.6011], ["Al", 0.9655, 0.2934, 0.4426], ["O", 0.8058, 0.5316, 0.6917], ["O", 0.1394, 0.4504, 0.8378], ["B", 0.1615, 0.3824, 0.3567], ["O", 0.0856, 0.5759, 0.6907], ["B", 0.8581, 0.4414, 0.745], ["O", 0.4079, 0.1041, 0.1954], ["B", 0.6759, 0.7058, 0.3286], ["O", 0.077, 0.8035, 0.7831], ["Al", 0.5496, 0.5144, 0.3558], ["B", 0.9841, 0.784, 0.8543], ["O", 0.951, 0.72, 0.196], ["O", 0.948, 0.1959, 0.5632], ["B", 0.2908, 0.9208, 0.0163], ["B", 0.7753, 0.0659, 0.9275], ["O", 0.5035, 0.8141, 0.6295], ["O", 0.8166, 0.5389, 0.4871], ["O", 0.2734, 0.4157, 0.3884]]}, "structure_after_r2scan": {"lattice_angstrom": [[11.569, -0.039, -0.271], [-0.039, 12.38, -0.067], [-0.271, -0.067, 11.337]], "sites_fractional": [["O", 0.4048, 0.8115, 0.8096], ["Al", 0.6601, 0.6989, 0.9579], ["Al", 0.2514, 0.2434, 0.6172], ["O", 0.7139, 0.3046, 0.6749], ["O", 0.7037, 0.8371, 0.6449], ["O", 0.7732, 0.9485, 0.4593], ["O", 0.8245, 0.341, 0.4662], ["O", 0.2826, 0.7598, 0.3902], ["Al", 0.571, 0.2889, 0.9895], ["O", 0.9821, 0.04, 0.35], ["Al", 0.9845, 0.7683, 0.6604], ["O", 0.7124, 0.3509, 0.0208], ["O", 0.8672, 0.6866, 0.5901], ["B", 0.3136, 0.0436, 0.7245], ["O", 0.6012, 0.9865, 0.5661], ["O", 0.0873, 0.3868, 0.4408], ["O", 0.2284, 0.0916, 0.3101], ["O", 0.4387, 0.4499, 0.2528], ["Al", 0.0442, 0.1518, 0.982], ["O", 0.9585, 0.2437, 0.3006], ["O", 0.2376, 0.586, 0.5539], ["O", 0.1521, 0.3489, 0.2434], ["B", 0.8337, 0.5806, 0.5891], ["O", 0.243, 0.6272, 0.825], ["O", 0.6758, 0.7344, 0.4367], ["Al", 0.6841, 0.4445, 0.9005], ["O", 0.8997, 0.5568, 0.0268], ["O", 0.7955, 0.1779, 0.9061], ["Al", 0.4695, 0.684, 0.1539], ["B", 0.7214, 0.0167, 0.1155], ["Al", 0.9025, 0.1189, 0.241], ["B", 0.9627, 0.4914, 0.0987], ["O", 0.6384, 0.572, 0.9051], ["O", 0.413, 0.9484, 0.9988], ["B", 0.4459, 0.4627, 0.1212], ["O", 0.0386, 0.5353, 0.1856], ["Al", 0.205, 0.8193, 0.5143], ["B", 0.0579, 0.1695, 0.6218], ["O", 0.5311, 0.159, 0.9987], ["Al", 0.0417, 0.2795, 0.1686], ["O", 0.6382, 0.8223, 0.8711], ["O", 0.6126, 0.974, 0.1167], ["B", 0.1623, 0.5527, 0.793], ["Al", 0.7967, 0.2369, 0.5768], ["B", 0.7663, 0.4368, 0.446], ["O", 0.3351, 0.1452, 0.6883], ["O", 0.9289, 0.8756, 0.5804], ["B", 0.6217, 0.2696, 0.7374], ["O", 0.4327, 0.526, 0.442], ["Al", 0.4843, 0.0953, 0.6144], ["O", 0.0011, 0.2708, 0.9066], ["O", 0.1467, 0.1615, 0.5223], ["O", 0.4079, 0.9802, 0.6971], ["B", 0.3621, 0.8288, 0.3244], ["O", 0.9455, 0.3887, 0.6951], ["Al", 0.8524, 0.3019, 0.963], ["B", 0.8641, 0.7464, 0.2736], ["Al", 0.3219, 0.474, 0.5328], ["B", 0.8981, 0.6676, 0.0066], ["B", 0.3531, 0.4998, 0.3291], ["O", 0.1183, 0.6771, 0.3091], ["B", 0.4014, 0.855, 0.6907], ["O", 0.1198, 0.927, 0.4636], ["O", 0.0438, 0.0722, 0.6817], ["O", 0.5638, 0.1787, 0.7088], ["O", 0.8011, 0.7238, 0.0049], ["O", 0.825, 0.4146, 0.8542], ["O", 0.0605, 0.0448, 0.8891], ["O", 0.7745, 0.0079, 0.8054], ["Al", 0.7917, 0.8058, 0.5155], ["B", 0.1049, 0.0424, 0.7824], ["O", 0.7254, 0.1294, 0.5105], ["O", 0.7518, 0.718, 0.2443], ["O", 0.1226, 0.252, 0.6976], ["O", 0.3781, 0.925, 0.3756], ["Al", 0.382, 0.0639, 0.3488], ["O", 0.6635, 0.4365, 0.3887], ["O", 0.2308, 0.9842, 0.0812], ["O", 0.5903, 0.3364, 0.8339], ["O", 0.4803, 0.3778, 0.0612], ["O", 0.5729, 0.6393, 0.2776], ["O", 0.2537, 0.8242, 0.9674], ["O", 0.4261, 0.5637, 0.0873], ["O", 0.4284, 0.1271, 0.4755], ["O", 0.3999, 0.7886, 0.2246], ["B", 0.5967, 0.8794, 0.6106], ["O", 0.8948, 0.8049, 0.3716], ["B", 0.7067, 0.0237, 0.5096], ["O", 0.9999, 0.7136, 0.9641], ["Al", 0.2513, 0.1044, 0.1563], ["Al", 0.7587, 0.8699, 0.7954], ["O", 0.7801, 0.0121, 0.0124], ["O", 0.1573, 0.1959, 0.0865], ["Al", 0.1274, 0.0603, 0.4109], ["O", 0.3253, 0.3603, 0.6109], ["O", 0.8925, 0.7955, 0.7991], ["O", 0.3011, 0.5933, 0.2804], ["O", 0.5386, 0.7451, 0.038], ["O", 0.7711, 0.0596, 0.2171], ["B", 0.0353, 0.6371, 0.2305], ["Al", 0.4947, 0.0536, 0.0827], ["Al", 0.0582, 0.3469, 0.7922], ["O", 0.9505, 0.3807, 0.09], ["B", 0.2339, 0.6688, 0.3262], ["O", 0.2194, 0.0053, 0.7755], ["Al", 0.9491, 0.9275, 0.4404], ["Al", 0.2502, 0.7681, 0.8244], ["Al", 0.4995, 0.8451, 0.9326], ["O", 0.9518, 0.1641, 0.1029], ["O", 0.0992, 0.7239, 0.5609], ["O", 0.2869, 0.822, 0.6468], ["B", 0.1431, 0.6248, 0.6015], ["Al", 0.9702, 0.3011, 0.4419], ["O", 0.8083, 0.5312, 0.6917], ["O", 0.1447, 0.4548, 0.8396], ["B", 0.1627, 0.3874, 0.352], ["O", 0.0855, 0.5825, 0.6928], ["B", 0.8584, 0.4412, 0.7426], ["O", 0.4054, 0.0976, 0.1978], ["B", 0.6686, 0.7034, 0.3246], ["O", 0.0867, 0.7907, 0.7919], ["Al", 0.5491, 0.5138, 0.3506], ["B", 0.9944, 0.7716, 0.8645], ["O", 0.9445, 0.7031, 0.2015], ["O", 0.9516, 0.2083, 0.5618], ["B", 0.2926, 0.9172, 0.0155], ["B", 0.7816, 0.0693, 0.9069], ["O", 0.4981, 0.8262, 0.6233], ["O", 0.8204, 0.5318, 0.4806], ["O", 0.2719, 0.4306, 0.3853]]}, "run_times": ["r²SCAN and HSE06 on the channel's crystal in our DFT code (4 atoms): 11 s on 16 vCPUs (Intel Xeon).", "melt, quench and vibrations of the glass with PET-MAD, 6 runs (130 atoms): 977 to 2,703 s each on 4 vCPUs (AMD EPYC, Intel Xeon).", "r²SCAN relaxation of the glass in our DFT code, 6 runs (130 atoms): 220 to 573 s each on 16 vCPUs (AMD EPYC, Intel Xeon).", "levels of the glass in our DFT code, once with HSE06 and twice with dielectric-dependent PBE0, 6 runs (130 atoms): 246 to 554 s each on 16 vCPUs (AMD EPYC, Intel Xeon).", "melt and quench of the insulator on the channel with PET-MAD, 10 runs (312 atoms): 1,243 to 1,884 s each on 16 vCPUs (AMD EPYC).", "r²SCAN relaxation of the stack in our DFT code, 10 runs (402 atoms): 347 to 809 s each on 16 vCPUs (AMD EPYC, Intel Xeon)."]}